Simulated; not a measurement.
{"formula": "FrLiMoO4", "space_group": "F-43m", "property": "electric field gradients and quadrupole couplings", "method": {"name": "r²SCAN+U (U = 2.7 eV on Mo)", "program": "dft", "known_error": "In our tests on 74 crystals, none a known magnet or with a U, 83 quadrupole couplings lay typically 10% from the measured ones, but small ones can be far off, and in four salts with nearly degenerate d orbitals Fe's Mössbauer splittings were mostly 1.6 to 3 times too large."}, "notes": ["The gradients are for atoms at rest. Vzz is the tensor's principal value of largest size. A coupling is the size of eQVzz/h, for the isotope's tabulated quadrupole moment Q (Stone, IAEA, INDC(NDS)-0833, 2021).", "The values leave out spin–orbit coupling.", "The remaining notes are on the crystal's structure and ground state.", "Nearly all the compounds of Fr from which the hull is built are copies of like elements' compounds, so a missing competing phase is likelier than usual.", "In our tests on oxides, the gap in r²SCAN with a U missed measured ones by 0.5 eV on average, and was about as often too wide as too narrow."], "structure": {"cell": {"a": 8.448}, "sites": [["Fr", "4a", 0, 0, 0], ["Li", "4c", 0.25, 0.25, 0.25], ["Mo", "4b", 0.5, 0.5, 0.5], ["O", "16e", 0.3794, 0.3794, 0.3794]], "relaxed_in": "r²SCAN+U (U = 2.7 eV on Mo)", "starting_structure": "a guess, made by putting other elements into another crystal's structure, with its cell estimated from like compounds, by learned potentials and a fit to DFT's volumes"}, "values": {"sites": {"Fr": {"Vzz_1e21_V_per_m2": 0.0}, "Li": {"Vzz_1e21_V_per_m2": 0.0}, "Mo": {"Vzz_1e21_V_per_m2": 0.0}, "O": {"Vzz_1e21_V_per_m2": 1.24, "asymmetry": 0.0, "Vzz_axis": "along ⟨111⟩ (along its bonds to Li and Mo)", "isotope": "17O", "quadrupole_coupling_size_MHz": 0.77, "highest_NQR_line_MHz": 0.231}}}, "ground_state": {"method": "r²SCAN+U", "program": "dft", "energy_above_hull_meV_per_atom": 0, "magnetic_order": "none"}, "notes_on_the_results": {"notes": ["Among the atoms of O, Vzz lies along 4 different directions.", "By Löwdin's projections, O's p orbital along the axis of Vzz holds 1.59 electrons, and the two across it 1.68 each on average. These counts move charge from anions to cations, so they compare only between sites with like neighbours, and to about 0.03 electron. In our tests an imbalance of under 0.2 electron followed the gradient poorly."]}, "run_times": {"this_property": ["r²SCAN+U single point with electric field gradients (7 atoms, 7×7×7 k-mesh): 18 s on 4 vCPUs (Intel Xeon).", "r²SCAN+U single point (7 atoms, 7×7×7 k-mesh): 17 s on 4 vCPUs (Intel Xeon).", "Together these used 2.3 vCPU-minutes."]}}